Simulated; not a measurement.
{"reaction": "[Mo(OH)₃(H₂O)₃]⁺ + H⁺ + e⁻ ⇌ [Mo(OH)₂(H₂O)₄]⁺", "what": "Reduction of Mo(IV) with only water's ligands, at a net charge of +1, to Mo(III), with a proton for each electron", "about": "An equilibrium in water at 25 °C and infinite dilution, of the sort that decides what wet etches, cleans and polishes dissolve and keep in solution. A complex here has one central atom, and is given in its lowest form found, with whatever number of bound waters that has. Ions and ligands are crossed to fill series, so many of these species would really precipitate, polymerise or react further, or form too slowly to be seen, and none of that is considered.", "series": ["Reduction of M(IV) with only water's ligands, at a net charge of +1, to M(III), with a proton for each electron", "Reduction of Mo(IV) with only water's ligands, at a net charge of q, to Mo(III), with a proton for each electron"], "method": {"solvent": "There are two models of the water, both inside a continuum. The fuller one gives each solute 12 explicit outer waters, beyond any that are bound to its centre. The other has no outer waters. The continuum has no hydrogen bonds, and hydrates small or highly charged ions too weakly, so without outer waters a reaction that neutralises charge is often too favourable by many powers of ten.", "structures": "The learned potential OrbMol-v2, with a cheap continuum and corrections from DFT, searched the number of bound waters, the donors, the protons' places, the shape and the conformation. The lowest forms were then relaxed in B3LYP-D4 by PySCF, in C-PCM water with SMD's radii, with def2-SVP on H to F, def2-TZVP on heavier atoms (less the main groups' f functions), and diffuse functions on N, chalcogens and halogens. They were ranked by their free energy in ωB97M-V, the main method, less 8 kJ/mol for each bound water, which is our estimate of its gain from outer waters. The lowest was given outer waters, as were any close second and any likely form with one or two more bound waters, which may last only among outer ones. The lowest of those was then taken, by that method and the potential's vibrations, or by DFT's own where those were in doubt. It's used in every method. The model with no outer waters uses the form from which that cluster was begun, which needn't be its own lowest. Except under its clusters, a species is described below as it is with no outer waters.", "outer_waters": "The learned potential searched about 250 arrangements of the outer waters on that form, and B3LYP-D4 relaxed the whole of the likeliest cluster in which the solute keeps its protons and ligands. Its vibrations are from one-sided differences of DFT's forces, less the potential's estimate of their anharmonic error. A solute X has the chemical potential of X(H₂O)₁₂, less that of (H₂O)₁₂ at a twelfth of the liquid's concentration. One minimum so stands for the liquid's many arrangements. Bound waters may come off as it relaxes, which leaves more than 12 outer ones, and those further ones are subtracted at water's own chemical potential. The solute's conformation isn't searched again among the waters, so it may keep an inner hydrogen bond that they would really open. A free ligand, or an ion with only water's ligands, usually has the mean of two or three independent searches. Any CCSD(T) value with outer waters is ωB97M-V's, plus what CCSD(T) changes in the reaction without them, in which each proton is for this counted as H₃O⁺ less H₂O. There is none if a species has another form among the waters.", "free_energies": "All methods share the terms for nuclear motion: a rigid rotor with B3LYP-D4's unscaled harmonic vibrations, from differences of its forces, with Grimme's free-rotor entropy for modes under about 100 cm⁻¹. Small imaginary wavenumbers, which waters' nearly free turns often give, count as real. The terms include the spin's multiplicity and the symmetry number, which for a complex and its clusters is that of its donors on the nearest ideal polyhedron, halved if it's chiral and its ligand isn't. A linear complex has the whole molecule's, if that is larger. Other forms, conformers and orbital degeneracy aren't counted. Solutes are at 1 mol/L, and water is the pure liquid.", "stand_ins": "So it searched again, with a closed-shell element standing in for the centre, for the outer waters of [Mo(OH)₃(H₂O)₃]⁺, and for the outer waters of [Mo(OH)₂(H₂O)₄]⁺. DFT relaxed both results with the real element, and the second was taken if it was clearly lower or a new form.", "energies": "Final energies are single points by PySCF, in the def2-TZVPD basis with density fitting, in SMD's continuum of water at 25 °C, with SMD18's radii for Br and I and at least 2 Å for each metal. Elements past Kr have def2's scalar-relativistic core potentials, and there is no other relativity, no spin–orbit coupling and no counterpoise correction. The second continuum is C-PCM, with 1.2 times the van der Waals radii (1.32 Å for H, and at least 2.4 Å for metals) and no surface tensions. The values in a vacuum are on the same structures. There most ions with two or more negative charges don't bind their last electrons, which only the basis holds in. Open shells are unrestricted. Several fillings of the centre's open shell were tried where its levels lie close.", "water": "With outer waters, a water molecule's chemical potential is the step from (H₂O)₁₂ to (H₂O)₁₃, by the means of about 16 searches of each. Without them, it's that of one molecule in the continuum, at 55.34 mol/L.", "electrons": "The electron is at the standard hydrogen electrode, with H₂ gas at 1 bar calculated in the same method.", "properties": "Charges, spins and Wiberg's bond orders are of ωB97M-V's orbitals in SMD, in intrinsic atomic orbitals that are built on the free atoms' Hartree–Fock orbitals. The frontier levels are that calculation's too, where the lowest empty one is often a diffuse state, and the dipole is about the centre of mass.", "tests": "Of 464 species that were searched again with twice the starts, 13 came out over 14 kJ/mol lower with outer waters, which is 2.5 powers of ten in a constant, and 13 as much higher. The largest fall was 25 kJ/mol. Of 925 searches of outer waters on ions that had several, 1 ended over 25 kJ/mol above their middle one, or the lower of two. Such a stray is left out, but wouldn't be noticed in a complex with a ligand, which nearly always has only one. In 189 reactions with no outer waters, ωB97M-V/def2-QZVPPD was 2.9 kJ/mol from the main method on average (4.2% of their free energies' mean size). In 189 reactions with no outer waters, ωB97M-V by Psi4 was 0.9 kJ/mol from the main method on average (1.3% of their free energies' mean size).", "runs": "The runs below include those on rival forms, whose warnings needn't apply to the forms that are used."}, "results": [{"model": "with 12 outer waters", "equation": "[Mo(OH)₃(H₂O)₃]⁺ + H⁺ + e⁻ ⇌ [Mo(OH)₂(H₂O)₄]⁺", "known_error": "Against 76 potentials that were measured, or follow from measured constants, ωB97M-V's values with 12 outer waters were 0.20 V off on average (34% of their mean size), with a mean error of +0.12. The other methods' average misses were: PBE0-D3(BJ) 0.19, r²SCAN-D4 0.31, CCSD(T) 0.08 (on 12). Between like-charged cases that differ only in the ion or the ligand, the 104 changes were off by 35% of their measured mean size, and 96% of the 83 of 0.2 V or more had the right sign. Within one oxidation state, the 46 changes were off by 14% of their measured mean size, and 100% of the 35 of 0.2 V or more had the right sign. The check of ωB97M-V, whose marks were 0.3 V, 50% and 85%, was passed. For the 6 with this case's charges, the mean error was +0.16, with a standard deviation of 0.28. For the 47 with only water's ligands, the mean error was +0.14, with a standard deviation of 0.27. Too few have this ion to give an error for those.", "scatter": "Independent searches of one solute's outer waters scatter by about 6 kJ/mol, which here is a standard deviation of about 0.05 in the value.", "standard potential against the hydrogen electrode, in V": {"ωB97M-V": 0.1, "PBE0-D3(BJ)": 0.06, "r²SCAN-D4": -0.22}, "agreement": "The 3 methods differ in sign, and span 0.32, or 320% of ωB97M-V's value. They share the structures and the model of the water, whose errors aren't in that spread."}, {"model": "with no outer waters", "equation": "[Mo(OH)₃(H₂O)₃]⁺ + H⁺ + e⁻ ⇌ [Mo(OH)₂(H₂O)₄]⁺", "known_error": "Against 76 potentials that were measured, or follow from measured constants, ωB97M-V's values with no outer waters were 0.47 V off on average (83% of their mean size), with a mean error of +0.43. The other methods' average misses were: PBE0-D3(BJ) 0.36, r²SCAN-D4 0.27, LC-ωPBE-D3(BJ) 0.44, CCSD(T) 0.29 (on 12). Between like-charged cases that differ only in the ion or the ligand, the 104 changes were off by 29% of their measured mean size, and 99% of the 83 of 0.2 V or more had the right sign. Within one oxidation state, the 46 changes were off by 18% of their measured mean size, and 100% of the 35 of 0.2 V or more had the right sign. The check of ωB97M-V, whose marks were 0.3 V, 50% and 85%, was missed. For the 6 with this case's charges, the mean error was +0.26, with a standard deviation of 0.21. For the 47 with only water's ligands, the mean error was +0.43, with a standard deviation of 0.37. Too few have this ion to give an error for those.", "standard potential against the hydrogen electrode, in V": {"ωB97M-V": -0.06, "PBE0-D3(BJ)": -0.16, "r²SCAN-D4": -0.45, "LC-ωPBE-D3(BJ)": -0.01}, "agreement": "The 4 methods agree in sign, and span 0.44. They share the structures and the model of the water, whose errors aren't in that spread.", "in_another_continuum": {"ωB97M-V in C-PCM": -0.07}}], "change_per_unit_of_pH_V": -0.059, "free_energy's_parts_kJ_per_mol, with H₂ as the reductant": {"ωB97M-V energy in a vacuum": -23.0, "ωB97M-V SMD solvation": 15.1, "B3LYP-D4 nuclear motion, with spin and symmetry": 13.8, "total with no outer waters": 5.9, "ωB97M-V change to the model with outer waters": -15.4, "total with 12 outer waters": -9.5}, "species": [{"species": "[Mo(OH)₃(H₂O)₃]⁺", "spin": "triplet", "spins_tried": ["triplet", "singlet"], "ωB97M-V_⟨S²⟩": 2.008, "coordination_number": 6, "shape": "distorted octahedral", "opposite_each_other": ["H₂O and H₂O", "H₂O and OH", "OH and OH"], "bonds_to_the_centre": [{"donor": "OH", "B3LYP-D4_lengths_Å": [1.906, 1.944, 1.944], "ωB97M-V_bond_orders": [0.88, 0.78, 0.77]}, {"donor": "H₂O", "B3LYP-D4_lengths_Å": [2.149, 2.158, 2.301], "ωB97M-V_bond_orders": [0.35, 0.34, 0.23]}], "ωB97M-V_charges_e": {"Mo": 1.73, "H₂O, on average": 0.19, "OH, on average": -0.44}, "ωB97M-V_spin_on_the_centre": 1.89, "most_positive_proton": {"on": "O", "ωB97M-V_charge_e": 0.448, "B3LYP-D4_bond_length_Å": 0.974}, "ωB97M-V_levels_eV": {"highest filled": -8.983, "lowest empty": 0.223}, "ωB97M-V_dipole_D": 11.06, "ωB97M-V_SMD_solvation_energy_kJ_per_mol": -391.2, "B3LYP-D4_zero_point_energy_kJ_per_mol": 300.4, "symmetry_number": 2, "searched": {"relaxations by the learned potential": 660, "constitutions ranked by DFT": 32, "forms that DFT began to relax": 18}, "other_forms": [{"form": "[MoO(OH)(H₂O)₄]⁺", "spin": "singlet", "shape": "octahedral", "donors": {"H₂O": 4, "OH": 1, "O": 1}, "free_energy_above_it_with_no_outer_waters_kJ_per_mol": {"ωB97M-V": 3.2, "PBE0-D3(BJ)": 23.1, "r²SCAN-D4": 37.3, "LC-ωPBE-D3(BJ)": 23.2}}, {"form": "[Mo(OH)₃(H₂O)₂]⁺", "spin": "triplet", "shape": "trigonal bipyramidal", "donors": {"H₂O": 2, "OH": 3}, "free_energy_above_it_with_no_outer_waters_kJ_per_mol": {"ωB97M-V": -0.7, "PBE0-D3(BJ)": -5.9, "r²SCAN-D4": 0.6, "LC-ωPBE-D3(BJ)": -3.6}}], "B3LYP-D4_harmonic_wavenumbers_cm⁻¹": "69 88 105 141 149 158 174 189 208 215 227 251 284 306 338 384 386 400 401 479 487 559 591 617 649 686 707 784 800 824 1566 1586 1602 3713 3716 3734 3743 3757 3760 3784 3787 3825", "B3LYP-D4_atoms_Å": "Mo 0.000 0.000 0.000; O -1.143 -1.146 -1.427; O -1.133 -0.698 1.417; O 1.499 -0.026 -1.237; O 1.131 -1.898 0.642; O -0.955 1.551 -0.559; O 1.131 1.164 1.408; H -1.687 -1.869 -1.067; H -0.647 -1.524 -2.175; H -0.876 -0.553 2.343; H 2.364 0.300 -0.938; H 1.008 -2.183 1.563; H 2.087 -1.913 0.475; H -0.719 2.389 -0.124; H 0.942 1.014 2.352; H 2.100 1.142 1.315", "forms_compared_with_outer_waters": {"about": "Each is from its own search, and as DFT left it. Their free energies are by ωB97M-V and the learned potential's vibrations, and are unsure by about 10 kJ/mol. ", "forms": [{"form": "[Mo(OH)₃(H₂O)₃]⁺", "spin": "triplet", "shape": "octahedral", "donors": {"H₂O": 3, "OH": 3}, "free_energy_kJ_per_mol": 0}, {"form": "[MoO(OH)(H₂O)₄]⁺", "spin": "singlet", "shape": "octahedral", "donors": {"H₂O": 4, "OH": 1, "O": 1}, "free_energy_kJ_per_mol": 4}]}, "its_clusters_with_outer_waters": [{"hydrogen_bonds_given_to_the_outer_waters": 8, "hydrogen_bonds_taken_from_them": 4, "ωB97M-V_charge_on_them_e": 0.33, "B3LYP-D4_bonds_to_the_centre_Å": {"OH": [1.906, 1.951, 1.993], "H₂O": [2.134, 2.139, 2.269]}, "ωB97M-V_chemical_potential_less_that_with_no_outer_waters_kJ_per_mol": -36.2}, {"hydrogen_bonds_given_to_the_outer_waters": 8, "hydrogen_bonds_taken_from_them": 5, "ωB97M-V_charge_on_them_e": 0.31, "B3LYP-D4_bonds_to_the_centre_Å": {"OH": [1.9, 1.962, 1.987], "H₂O": [2.118, 2.148, 2.288]}, "ωB97M-V_chemical_potential_less_that_with_no_outer_waters_kJ_per_mol": -39.0}], "the_first_cluster's_B3LYP-D4_atoms_Å": "Mo 0.000 0.000 0.000; O -1.244 -1.070 -1.372; O -1.020 -0.920 1.385; O 1.380 0.277 -1.410; O 1.381 -1.774 0.308; O -1.053 1.550 -0.350; O 1.134 1.019 1.493; H -0.947 -2.012 -1.480; H -1.385 -0.684 -2.289; H -0.694 -0.813 2.299; H 2.316 0.122 -1.168; H 1.346 -2.233 1.194; H 2.328 -1.535 0.147; H -0.807 2.357 0.135; H 1.137 0.522 2.357; H 2.082 1.280 1.304; O 1.588 2.972 -2.120; H 1.452 2.038 -1.836; H 1.736 2.905 -3.091; O 3.678 1.680 1.064; H 3.775 2.450 0.434; H 4.164 1.918 1.868; O 1.125 -3.073 2.626; H 1.745 -3.819 2.809; H 0.265 -3.469 2.350; O 3.821 3.630 -0.763; H 3.701 4.523 -0.405; H 2.998 3.447 -1.296; O 1.156 -0.037 -4.048; H 1.580 -0.858 -4.338; H 1.278 0.005 -3.056; O 2.874 -5.121 3.182; H 3.757 -4.787 3.405; H 3.022 -5.708 2.423; O -1.325 -3.644 1.419; H -1.341 -2.656 1.374; H -1.018 -3.896 0.528; O -1.543 -0.022 -3.770; H -0.590 -0.051 -4.040; H -2.008 -0.604 -4.390; O -0.134 -3.518 -1.220; H 0.226 -4.014 -1.970; H 0.628 -3.063 -0.797; O 1.922 2.470 -4.857; H 2.851 2.486 -5.133; H 1.721 1.519 -4.681; O 3.777 -0.673 -0.257; H 3.944 0.145 0.271; H 4.631 -0.977 -0.597; O 0.829 -0.558 3.616; H 1.009 -0.407 4.555; H 1.044 -1.504 3.427"}, {"species": "[Mo(OH)₂(H₂O)₄]⁺", "spin": "quartet", "spins_tried": ["quartet"], "ωB97M-V_⟨S²⟩": 3.758, "coordination_number": 6, "shape": "octahedral", "opposite_each_other": ["H₂O and H₂O", "H₂O and OH", "H₂O and OH"], "bonds_to_the_centre": [{"donor": "OH", "B3LYP-D4_lengths_Å": [2.018, 2.02], "ωB97M-V_bond_orders": [0.65, 0.65]}, {"donor": "H₂O", "B3LYP-D4_lengths_Å": [2.185, 2.188, 2.24, 2.241], "ωB97M-V_bond_orders": [0.32, 0.32, 0.26, 0.26]}], "ωB97M-V_charges_e": {"Mo": 1.47, "H₂O, on average": 0.17, "OH, on average": -0.58}, "ωB97M-V_spin_on_the_centre": 2.8, "most_positive_proton": {"on": "O", "ωB97M-V_charge_e": 0.442, "B3LYP-D4_bond_length_Å": 0.973}, "ωB97M-V_levels_eV": {"highest filled": -7.944, "lowest empty": 0.441}, "ωB97M-V_dipole_D": 8.28, "ωB97M-V_SMD_solvation_energy_kJ_per_mol": -376.0, "B3LYP-D4_zero_point_energy_kJ_per_mol": 322.8, "symmetry_number": 2, "searched": {"relaxations by the learned potential": 264, "constitutions ranked by DFT": 7, "forms that DFT began to relax": 6}, "B3LYP-D4_harmonic_wavenumbers_cm⁻¹": "17 39 80 97 107 109 112 132 136 149 156 164 171 176 188 327 334 367 370 403 420 468 480 512 548 588 599 626 652 707 724 1578 1580 1586 1589 3720 3722 3734 3736 3783 3785 3791 3794 3809 3809", "B3LYP-D4_atoms_Å": "Mo 0.000 0.000 0.000; O -1.098 -1.786 0.625; O 0.930 1.899 -0.551; O 1.486 -0.374 1.316; O -1.170 1.147 1.528; O 0.907 -1.018 -1.488; O -1.610 0.470 -1.487; H -0.845 -2.142 1.494; H -1.043 -2.537 0.008; H 0.804 2.185 -1.472; H 1.886 1.959 -0.381; H 1.354 0.047 2.179; H -0.814 2.013 1.790; H -1.388 0.689 2.357; H 1.765 -1.397 -1.243; H -2.533 0.401 -1.189; H -1.568 -0.006 -2.333", "its_clusters_with_outer_waters": [{"hydrogen_bonds_given_to_the_outer_waters": 10, "hydrogen_bonds_taken_from_them": 5, "ωB97M-V_charge_on_them_e": 0.26, "B3LYP-D4_bonds_to_the_centre_Å": {"OH": [2.071, 2.077], "H₂O": [2.15, 2.182, 2.189, 2.195]}, "ωB97M-V_chemical_potential_less_that_with_no_outer_waters_kJ_per_mol": -50.9}, {"hydrogen_bonds_given_to_the_outer_waters": 9, "hydrogen_bonds_taken_from_them": 7, "ωB97M-V_charge_on_them_e": 0.19, "B3LYP-D4_bonds_to_the_centre_Å": {"OH": [2.068, 2.084], "H₂O": [2.157, 2.175, 2.189, 2.222]}, "ωB97M-V_chemical_potential_less_that_with_no_outer_waters_kJ_per_mol": -52.7}, {"hydrogen_bonds_given_to_the_outer_waters": 9, "hydrogen_bonds_taken_from_them": 5, "ωB97M-V_charge_on_them_e": 0.25, "B3LYP-D4_bonds_to_the_centre_Å": {"OH": [2.079, 2.084], "H₂O": [2.151, 2.167, 2.174, 2.198]}, "ωB97M-V_chemical_potential_less_that_with_no_outer_waters_kJ_per_mol": -55.3}], "the_first_cluster's_B3LYP-D4_atoms_Å": "Mo 0.000 0.000 0.000; O -1.082 -1.829 0.496; O 1.061 1.808 -0.478; O 1.632 -0.643 1.100; O -0.986 0.878 1.745; O 0.734 -0.855 -1.745; O -1.743 0.643 -1.169; H -0.668 -2.277 1.273; H -1.038 -2.466 -0.269; H 0.696 2.371 -1.219; H 1.310 2.409 0.272; H 1.961 0.014 1.743; H -1.044 1.867 1.799; H -0.695 0.551 2.634; H 1.696 -1.009 -1.695; H -2.643 0.252 -0.955; H -1.584 0.596 -2.143; O -4.867 2.468 0.005; H -5.032 2.673 0.938; H -3.993 2.882 -0.199; O -0.003 3.175 -2.516; H -0.225 2.368 -3.033; H -0.838 3.428 -2.075; O -0.044 -0.159 4.062; H 0.107 -1.089 3.763; H -0.558 -0.205 4.882; O -4.166 -0.134 -0.508; H -4.500 0.762 -0.245; H -4.159 -0.657 0.308; O -1.014 3.581 1.750; H -0.031 3.676 1.792; H -1.371 4.060 2.513; O -2.311 3.318 -0.699; H -2.097 2.369 -0.848; H -1.855 3.530 0.145; O 3.472 -1.215 -0.753; H 2.849 -1.029 0.008; H 3.710 -2.149 -0.662; O 0.487 -2.419 2.644; H 1.081 -1.828 2.081; H 0.995 -3.214 2.859; O 1.671 3.305 1.676; H 2.386 3.958 1.655; H 1.933 2.615 2.340; O -0.608 -3.140 -1.788; H -1.321 -3.086 -2.441; H -0.057 -2.312 -1.922; O -0.475 0.626 -3.549; H -0.654 0.188 -4.393; H 0.108 0.009 -3.011; O 2.209 1.211 3.285; H 2.949 1.173 3.909; H 1.444 0.784 3.737"}], "run_times": ["a search by a learned potential (OrbMol-v2, with a cheap continuum), with single points by B3LYP-D4 in C-PCM water in PySCF, 4 runs (3 to 19 atoms): 18 to 208 s each on 8 vCPUs (AMD EPYC).", "relaxation of the likeliest forms by B3LYP-D4 in C-PCM water, in PySCF, 5 runs (16 to 17 atoms): 326 to 643 s each on 8 vCPUs (AMD EPYC, Intel Xeon).", "a search by a learned potential (OrbMol-v2, with a cheap continuum), with single points and forces by B3LYP-D4 in C-PCM water in PySCF, 4 runs (17 to 19 atoms): 149 to 280 s each on 8 vCPUs (AMD EPYC, Intel Xeon).", "relaxation of the likeliest forms by B3LYP-D4 in C-PCM water, in PySCF (3 atoms): 17 s on 4 vCPUs (AMD EPYC).", "vibrations by B3LYP-D4 in C-PCM water, in PySCF, 2 runs (2 to 3 atoms): 5 to 7 s each on 4 vCPUs (AMD EPYC).", "def2-TZVPD single points in PySCF, in four functionals in SMD water, and in ωB97M-V also in C-PCM and a vacuum, 13 runs (2 to 17 atoms): 5 to 636 s each on 4 vCPUs (AMD EPYC, Intel Xeon).", "vibrations by B3LYP-D4 in C-PCM water, in PySCF, 5 runs (13 to 17 atoms): 185 to 374 s each on 16 vCPUs (AMD EPYC, Intel Xeon).", "a search of outer waters by a learned potential (OrbMol-v2, with a cheap continuum), 7 runs (52 to 53 atoms): 542 to 1,195 s each on 32 vCPUs (AMD EPYC, Intel Xeon).", "relaxation with outer waters by B3LYP-D4 in C-PCM water, in PySCF, 14 runs (52 to 53 atoms): 726 to 1,601 s each on 16 vCPUs (AMD EPYC, Intel Xeon).", "a search of outer waters by a learned potential (OrbMol-v2, with a cheap continuum), with a closed-shell stand-in for the centre, 7 runs (52 to 53 atoms): 868 to 1,520 s each on 32 vCPUs (AMD EPYC, Intel Xeon).", "def2-TZVPD single points in PySCF, in three functionals in SMD water, 7 runs (52 to 53 atoms): 1,288 to 2,012 s each on 16 vCPUs (AMD EPYC, Intel Xeon).", "vibrations with outer waters by B3LYP-D4 in C-PCM water, in PySCF, 15 runs (52 to 53 atoms): 1,179 to 2,308 s each on 32 vCPUs (AMD EPYC, Intel Xeon).", "relaxation by B3LYP-D4 in C-PCM water, in PySCF (2 atoms): 17 s on 4 vCPUs (AMD EPYC)."]}